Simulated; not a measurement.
{"formula": "Ba2Ag5Ga4", "space_group": "C2/m", "property": "optical response and colour of a metal", "method": {"name": "r²SCAN", "program": "dft", "known_error": "In our tests on 21 metals, its reflectance near 633 nm missed the measured one by 4 percentage points in the median, but by 19 to 28 in copper, TiN and AuAl₂, and in an earlier test by 38 in VN."}, "notes": ["The spectrum is that of independent particles, without local fields or spin–orbit coupling. The free electrons' damping isn't calculated, but taken as 0.1 eV. The transitions between bands are smeared by 0.1 eV, and their lifetimes, which would smooth peaks and dips, are left out.", "A reflectance is a flat surface's at normal incidence, and the colour is that of its mirror reflection in daylight. They and ε are means over polarisations. The film is free-standing and has that mean ε, and the sunlight is AM1.5G. The sphere is far smaller than the wavelength, and a value for a range is a mean over photon energy. The dip is the lowest clear local minimum from 390 to 750 nm, and its place is only rough.", "r²SCAN puts the filled d bands of Ag too high, so any transitions from them begin too low, in a true metal by some tenths of an eV.", "The lowest plasmon is taken as the first energy at which ε₁ rises through zero with an ε₂ under 2, or under 5 if that zero is sharp. The strongest peak of energy loss can lie far higher. Over 8 eV ε₁ often grazes zero, so the plasmon can be many eV wide, and another zero could have counted. Its energy hasn't been tested against measurement."], "structure": {"cell": {"a": 13.287, "b": 5.955, "c": 8.472, "beta": 127.86}, "sites": [["Ba", "4i", 0.276, 0, 0.8403], ["Ag", "2a", 0, 0, 0], ["Ag", "8j", 0.0459, 0.2455, 0.3313], ["Ga", "4i", 0.2268, 0, 0.3846], ["Ga", "4i", 0.3866, 0, 0.3255]], "relaxed_in": "r²SCAN", "starting_structure": "a calculated one from the Alexandria database"}, "values": {"unscreened_plasma_energy_of_free_electrons_eV": 3.19, "least_unscreened_plasma_energy_over_polarisations_eV": 2.85, "polarisation_of_plasmon_and_onset": "in the direction in which the crystal conducts best", "lowest_plasmon_eV": 9.68, "interband_onset_eV": null, "reflectance_percent": {"450 nm": 56, "550 nm": 59, "633 nm": 55, "650 nm": 55}, "permittivity_at_633_nm": {"ε1": -2.7, "ε2": 18}, "dip_in_reflectance": {"wavelength_nm": 660, "reflectance_percent": 55}, "interband_ε2": {"0.5 eV": 54, "0.75 eV": 45, "1 eV": 31, "1.25 eV": 23, "1.5 eV": 21, "2 eV": 18, "3 eV": 8.2, "5 eV": 4.6}, "plasmonic_quality_−ε1/ε2_at_633_nm": 0.15, "colour_CIELAB": {"L*": 81, "a*": -4, "b*": 2, "C*": 4}, "sunlight_absorbed_by_an_opaque_piece_percent": 41, "daylight_through_a_10_nm_film_percent": 26, "width_of_hyperbolic_range_eV": 0.0, "absorption_of_a_small_sphere_in_water_um2_per_um3": {"400 to 700 nm": 20, "700 to 1350 nm": 6.2}, "mean_interband_ε2_from_800_to_2500_nm": 33}, "ground_state": {"method": "r²SCAN", "program": "dft", "energy_above_hull_meV_per_atom": 111, "magnetic_order": "none"}, "notes_on_the_results": {"notes": ["The free electrons' plasma energy is 3.19 eV (3.8 at 9° from a, 2.9 nearly perpendicular to the ab plane and 2.9 along b). The plasmon is given for light polarised in the direction in which the crystal conducts best. With the transitions between bands, the lowest plasmon lies at 9.68 eV, where that polarisation's ε₁ rises through zero and ε₂, with the free electrons' part, is 1.2.", "For light polarised in the direction in which the crystal conducts best, the ε₂ of the transitions between bands is already over 1 at 0.3 eV, the lowest energy that is looked at, so no onset is given. A clear window, in which it stays under 1 just above the plasmon, is looked for only where the plasmon lies under 5 eV.", "At 633 nm, by axis, ε is −10 + 19i at 19° from a, 0.50 + 18i at 19° from c and 1.9 + 17i along b. Depending on the polarisation, the reflectance runs from 49 to 65%, a contrast of 16 points.", "The absorption of a small sphere of it in water has no strong, clear peak between 0.5 and 5 eV, but rises to 101 μm² per μm³ by 5 eV. The sphere's plasmon needs ε₁ near −3.5 and a small ε₂.", "From 1.18 eV to 2.18 eV, ε₁ is negative for one polarisation and positive for another. But to count as hyperbolic it has to be larger in size than ε₂ in both, and no such range is 0.05 eV wide. Within that stretch it comes nearest at 1.60 eV, where ε is −15 + 24i at 15° from a and 5.2 + 17i at 23° from c."]}, "run_times": {"this_property": ["r²SCAN single point with independent-particle optics (11 atoms, 240 k-points, 169 bands, k·p interpolation between the k-points): 65 s on 16 vCPUs (Intel Xeon)."]}}